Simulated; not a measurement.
{"series": "Quadrupole couplings: pairs of H in oxygen vacancies in amorphous Ga–Zn oxide (Ga:Zn = 5:1)", "what_changes": "the site", "about": "These values are gathered from the members' own records, and the series may have further members that aren't given here. A pair of members is compared in the methods that have both. The methods disagree on it if two put it in opposite orders, each by more than any stated margin, and it's otherwise too close to tell if one is within that margin. Signs are counted likewise. A percentage is null where the mean size is within the margin. Agreement between methods doesn't show that they're right.", "quantities": [{"quantity": "the size of ⁷¹Ga's C_Q at the nearest metal to an H on metal at charge 0, in MHz", "methods_and_checks": ["Plane-wave PAW DFT in VASP 6.6.1, with the potentials In_d, Ga_d_GW, Zn, O and H, at 450 eV, in a periodic amorphous cell of about 72 metal atoms, made self-consistent at the one k-point (¼, ¼, ¼). Each run begins with a rough one in PBEsol, which in a charged cell gives a BRMIX warning, as it starts from neutral atoms. Every run is a single point at a structure that r²SCAN relaxed in our DFT code, in a cell that a learned potential had quenched. A defect's structure is a minimum from a search about one site. It needn't be the lowest there, nor its charge the stable one. The cell has one defect for about 100 O, and a uniform background cancels any charge. Its O are matched to the perfect film's by the least movement, which also names any vacant site, and a distance from the defect is from the nearest of that site and its H. r²SCAN and LAK are meta-GGAs, and HSE06 is a screened hybrid. A quadrupole coupling, as NMR sees it, is C_Q = eQV_zz/h, where V_zz is the largest principal value in size of the electric field gradient at the nucleus, with the atoms at rest and no spin. η is that tensor's asymmetry, from 0 to 1, and near 1 the sign of C_Q means little. Q is 2.85783 for ²H, −25.58 for ¹⁷O, 772 for ¹¹⁵In, 107 for ⁷¹Ga and 122 for ⁶⁷Zn, in mb (Pyykkö, Mol. Phys. 116, 1328, 2018), the last good to 8%. The cores are frozen, so their polarisation is left out. The atoms described are any H, any hydroxyl's O, the nearest metal to any H on metal and, where electrons are trapped, the nearby metal or pair of metals whose spheres gain most s electrons in r²SCAN. Beside an H, those must also match the metals that hold the electrons in our DFT code. If that leaves no O or no metal, the most changed one is added, which is that within 4 Å whose 1s level the defect moves most, up or down. In, Ga and Zn count as bonded to O within 2.65, 2.35 and 2.5 Å, and to H within 2.45, 2.2 and 2.25, and H to O within 1.3. Against PySCF's r²SCAN with all electrons in 11 small molecules, the gradients at In, Ga and Zn were on average 10 to 12% too small with the usual potentials, and 2 to 4% with semicore ones, which free the next s and p shells. With either they were about 4% too small at O, and 3% too large at H. In four cells of amorphous InGaZnO₄, semicore potentials raised In's by 10%, Ga's by 9% and Zn's by 4%. No value here is corrected for that. In five defects' cells with the usual potentials, a cutoff of 600 eV or four k-points moved an element's in r²SCAN by under 1% on average. No larger cell was tried, and no second code has repeated a film. Against seven measured couplings of Zn, Ga and O in crystalline oxides and hydroxides, r²SCAN's median miss was 20%, which misses our bar of 15%, LAK's 20% and HSE06's 18%. r²SCAN's were 20 to 26% too small at three Ga, 43% at the one Zn, and up to 17% too large at three O. With semicore potentials, which we tried afterwards, its median miss was 18%. We found none at In or H, or in a film."], "members": [{"member": "cell 1, site 151, Ga 29 (4 O and 1 H)", "r²SCAN": 14.3, "LAK": 14.5, "HSE06": 14.7}, {"member": "cell 1, site 151, Ga 48 (3 O and 1 H)", "r²SCAN": 26.2, "LAK": 26.0, "HSE06": 26.7}, {"member": "cell 2, site 108, Ga 47 (3 O and 2 H)", "r²SCAN": 11.1, "LAK": 11.2, "HSE06": 11.6}, {"member": "cell 2, site 108, Ga 8 (3 O and 1 H)", "r²SCAN": 18.6, "LAK": 18.7, "HSE06": 19.6}, {"member": "cell 3, site 162, Ga 16 (4 O and 1 H)", "r²SCAN": 21.8, "LAK": 22.1, "HSE06": 22.6}, {"member": "cell 3, site 162, Ga 23 (5 O and 1 H)", "r²SCAN": 17.9, "LAK": 18.2, "HSE06": 18.4}, {"member": "cell 4, site 169, Ga 37 (4 O and 1 H)", "r²SCAN": 26.5, "LAK": 26.3, "HSE06": 27.0}, {"member": "cell 4, site 169, Ga 53 (3 O and 1 H)", "r²SCAN": 28.7, "LAK": 28.7, "HSE06": 29.3}, {"member": "cell 5, site 133, Ga 4 (4 O and 1 H)", "r²SCAN": 17.7, "LAK": 17.8, "HSE06": 18.1}, {"member": "cell 5, site 133, Ga 56 (3 O and 2 H)", "r²SCAN": 27.1, "LAK": 27.4, "HSE06": 28.0}, {"member": "cell 6, site 113, Ga 0 (3 O and 1 H)", "r²SCAN": 27.5, "LAK": 27.3, "HSE06": 28.3}, {"member": "cell 6, site 113, Ga 54 (3 O and 2 H)", "r²SCAN": 18.8, "LAK": 18.8, "HSE06": 19.1}, {"member": "cell 7, site 93, Ga 11 (3 O and 1 H)", "note": "Its form leaves a lasting rearrangement of the film.", "r²SCAN": 13.0, "LAK": 13.0, "HSE06": 13.3}, {"member": "cell 7, site 93, Ga 55 (4 O and 1 H)", "note": "Its form leaves a lasting rearrangement of the film.", "r²SCAN": 18.9, "LAK": 18.7, "HSE06": 19.3}, {"member": "cell 8, site 132, Ga 39 (3 O and 1 H)", "r²SCAN": 9.8, "LAK": 9.9, "HSE06": 10.3}, {"member": "cell 8, site 132, Ga 50 (4 O and 1 H)", "r²SCAN": 16.0, "LAK": 16.3, "HSE06": 16.4}], "agreement": {"margin": 0.2, "all methods": {"on_each_member's_sign": {"agree": 16, "disagree": 0}, "on_each_pair's_order": {"agree": 115, "disagree": 1, "too_close_to_tell": 4}}, "LAK against r²SCAN": {"on_each_member's_sign": {"agree": 16, "disagree": 0}, "on_each_pair's_order": {"agree": 115, "disagree": 0, "too_close_to_tell": 5}, "mean_difference": 0.0625, "mean_absolute_difference_as_percent_of_the_mean_size": 0.8, "mean_absolute_difference_in_changes_between_members_as_percent_of_their_mean_size": 3.1}, "HSE06 against r²SCAN": {"on_each_member's_sign": {"agree": 16, "disagree": 0}, "on_each_pair's_order": {"agree": 116, "disagree": 1, "too_close_to_tell": 3}, "mean_difference": 0.55, "mean_absolute_difference_as_percent_of_the_mean_size": 2.8, "mean_absolute_difference_in_changes_between_members_as_percent_of_their_mean_size": 3.3}}}, {"quantity": "the size of ⁷¹Ga's C_Q at the nearest metal to an H on metal at charge +2, in MHz", "methods_and_checks": ["Plane-wave PAW DFT in VASP 6.6.1, with the potentials In_d, Ga_d_GW, Zn, O and H, at 450 eV, in a periodic amorphous cell of about 72 metal atoms, made self-consistent at the one k-point (¼, ¼, ¼). Each run begins with a rough one in PBEsol, which in a charged cell gives a BRMIX warning, as it starts from neutral atoms. Every run is a single point at a structure that r²SCAN relaxed in our DFT code, in a cell that a learned potential had quenched. A defect's structure is a minimum from a search about one site. It needn't be the lowest there, nor its charge the stable one. The cell has one defect for about 100 O, and a uniform background cancels any charge. Its O are matched to the perfect film's by the least movement, which also names any vacant site, and a distance from the defect is from the nearest of that site and its H. r²SCAN and LAK are meta-GGAs, and HSE06 is a screened hybrid. A quadrupole coupling, as NMR sees it, is C_Q = eQV_zz/h, where V_zz is the largest principal value in size of the electric field gradient at the nucleus, with the atoms at rest and no spin. η is that tensor's asymmetry, from 0 to 1, and near 1 the sign of C_Q means little. Q is 2.85783 for ²H, −25.58 for ¹⁷O, 772 for ¹¹⁵In, 107 for ⁷¹Ga and 122 for ⁶⁷Zn, in mb (Pyykkö, Mol. Phys. 116, 1328, 2018), the last good to 8%. The cores are frozen, so their polarisation is left out. The atoms described are any H, any hydroxyl's O, the nearest metal to any H on metal and, where electrons are trapped, the nearby metal or pair of metals whose spheres gain most s electrons in r²SCAN. Beside an H, those must also match the metals that hold the electrons in our DFT code. If that leaves no O or no metal, the most changed one is added, which is that within 4 Å whose 1s level the defect moves most, up or down. In, Ga and Zn count as bonded to O within 2.65, 2.35 and 2.5 Å, and to H within 2.45, 2.2 and 2.25, and H to O within 1.3. Against PySCF's r²SCAN with all electrons in 11 small molecules, the gradients at In, Ga and Zn were on average 10 to 12% too small with the usual potentials, and 2 to 4% with semicore ones, which free the next s and p shells. With either they were about 4% too small at O, and 3% too large at H. In four cells of amorphous InGaZnO₄, semicore potentials raised In's by 10%, Ga's by 9% and Zn's by 4%. No value here is corrected for that. In five defects' cells with the usual potentials, a cutoff of 600 eV or four k-points moved an element's in r²SCAN by under 1% on average. No larger cell was tried, and no second code has repeated a film. Against seven measured couplings of Zn, Ga and O in crystalline oxides and hydroxides, r²SCAN's median miss was 20%, which misses our bar of 15%, LAK's 20% and HSE06's 18%. r²SCAN's were 20 to 26% too small at three Ga, 43% at the one Zn, and up to 17% too large at three O. With semicore potentials, which we tried afterwards, its median miss was 18%. We found none at In or H, or in a film."], "members": [{"member": "cell 1, site 151, Ga 48 (3 O and 1 H)", "r²SCAN": 21.2, "LAK": 21.2, "HSE06": 21.9}, {"member": "cell 2, site 108, Ga 47 (3 O and 1 H)", "r²SCAN": 14.0, "LAK": 13.7, "HSE06": 14.3}, {"member": "cell 3, site 162, Ga 57 (4 O and 1 H)", "r²SCAN": 26.1, "LAK": 26.3, "HSE06": 27.3}, {"member": "cell 4, site 169, Ga 53 (3 O and 1 H)", "r²SCAN": 33.6, "LAK": 33.3, "HSE06": 34.5}, {"member": "cell 5, site 133, Ga 56 (3 O and 1 H)", "r²SCAN": 21.3, "LAK": 21.3, "HSE06": 21.6}, {"member": "cell 6, site 113, Ga 0 (3 O and 1 H)", "r²SCAN": 15.6, "LAK": 15.6, "HSE06": 16.3}, {"member": "cell 7, site 93, Ga 11 (3 O and 1 H)", "r²SCAN": 13.5, "LAK": 13.4, "HSE06": 13.9}, {"member": "cell 8, site 132, Ga 39 (3 O and 1 H)", "r²SCAN": 14.0, "LAK": 14.0, "HSE06": 14.6}], "agreement": {"margin": 0.2, "all methods": {"on_each_member's_sign": {"agree": 8, "disagree": 0}, "on_each_pair's_order": {"agree": 26, "disagree": 0, "too_close_to_tell": 2}}, "LAK against r²SCAN": {"on_each_member's_sign": {"agree": 8, "disagree": 0}, "on_each_pair's_order": {"agree": 26, "disagree": 0, "too_close_to_tell": 2}, "mean_difference": -0.0625, "mean_absolute_difference_as_percent_of_the_mean_size": 0.6, "mean_absolute_difference_in_changes_between_members_as_percent_of_their_mean_size": 2.3}, "HSE06 against r²SCAN": {"on_each_member's_sign": {"agree": 8, "disagree": 0}, "on_each_pair's_order": {"agree": 26, "disagree": 0, "too_close_to_tell": 2}, "mean_difference": 0.637, "mean_absolute_difference_as_percent_of_the_mean_size": 3.2, "mean_absolute_difference_in_changes_between_members_as_percent_of_their_mean_size": 4.5}}}, {"quantity": "the size of ²H's C_Q at an H on metal at charge 0, in MHz", "methods_and_checks": ["Plane-wave PAW DFT in VASP 6.6.1, with the potentials In_d, Ga_d_GW, Zn, O and H, at 450 eV, in a periodic amorphous cell of about 72 metal atoms, made self-consistent at the one k-point (¼, ¼, ¼). Each run begins with a rough one in PBEsol, which in a charged cell gives a BRMIX warning, as it starts from neutral atoms. Every run is a single point at a structure that r²SCAN relaxed in our DFT code, in a cell that a learned potential had quenched. A defect's structure is a minimum from a search about one site. It needn't be the lowest there, nor its charge the stable one. The cell has one defect for about 100 O, and a uniform background cancels any charge. Its O are matched to the perfect film's by the least movement, which also names any vacant site, and a distance from the defect is from the nearest of that site and its H. r²SCAN and LAK are meta-GGAs, and HSE06 is a screened hybrid. A quadrupole coupling, as NMR sees it, is C_Q = eQV_zz/h, where V_zz is the largest principal value in size of the electric field gradient at the nucleus, with the atoms at rest and no spin. η is that tensor's asymmetry, from 0 to 1, and near 1 the sign of C_Q means little. Q is 2.85783 for ²H, −25.58 for ¹⁷O, 772 for ¹¹⁵In, 107 for ⁷¹Ga and 122 for ⁶⁷Zn, in mb (Pyykkö, Mol. Phys. 116, 1328, 2018), the last good to 8%. The cores are frozen, so their polarisation is left out. The atoms described are any H, any hydroxyl's O, the nearest metal to any H on metal and, where electrons are trapped, the nearby metal or pair of metals whose spheres gain most s electrons in r²SCAN. Beside an H, those must also match the metals that hold the electrons in our DFT code. If that leaves no O or no metal, the most changed one is added, which is that within 4 Å whose 1s level the defect moves most, up or down. In, Ga and Zn count as bonded to O within 2.65, 2.35 and 2.5 Å, and to H within 2.45, 2.2 and 2.25, and H to O within 1.3. Against PySCF's r²SCAN with all electrons in 11 small molecules, the gradients at In, Ga and Zn were on average 10 to 12% too small with the usual potentials, and 2 to 4% with semicore ones, which free the next s and p shells. With either they were about 4% too small at O, and 3% too large at H. In four cells of amorphous InGaZnO₄, semicore potentials raised In's by 10%, Ga's by 9% and Zn's by 4%. No value here is corrected for that. In five defects' cells with the usual potentials, a cutoff of 600 eV or four k-points moved an element's in r²SCAN by under 1% on average. No larger cell was tried, and no second code has repeated a film. Against seven measured couplings of Zn, Ga and O in crystalline oxides and hydroxides, r²SCAN's median miss was 20%, which misses our bar of 15%, LAK's 20% and HSE06's 18%. r²SCAN's were 20 to 26% too small at three Ga, 43% at the one Zn, and up to 17% too large at three O. With semicore potentials, which we tried afterwards, its median miss was 18%. We found none at In or H, or in a film."], "members": [{"member": "cell 1, site 151, H 173 (GaZn)", "r²SCAN": 0.087, "LAK": 0.091, "HSE06": 0.089}, {"member": "cell 1, site 151, H 174 (GaZn)", "r²SCAN": 0.072, "LAK": 0.074, "HSE06": 0.075}, {"member": "cell 2, site 108, H 173 (Ga2)", "r²SCAN": 0.068, "LAK": 0.071, "HSE06": 0.071}, {"member": "cell 2, site 108, H 174 (Ga2)", "r²SCAN": 0.091, "LAK": 0.094, "HSE06": 0.093}, {"member": "cell 3, site 162, H 173 (Ga2)", "r²SCAN": 0.036, "LAK": 0.038, "HSE06": 0.038}, {"member": "cell 3, site 162, H 174 (Ga2)", "r²SCAN": 0.074, "LAK": 0.076, "HSE06": 0.078}, {"member": "cell 4, site 169, H 173 (Ga)", "r²SCAN": 0.081, "LAK": 0.085, "HSE06": 0.081}, {"member": "cell 4, site 169, H 174 (Ga)", "r²SCAN": 0.087, "LAK": 0.091, "HSE06": 0.087}, {"member": "cell 5, site 133, H 173 (GaZn)", "r²SCAN": 0.1, "LAK": 0.103, "HSE06": 0.103}, {"member": "cell 5, site 133, H 174 (Ga2)", "r²SCAN": 0.057, "LAK": 0.06, "HSE06": 0.06}, {"member": "cell 6, site 113, H 173 (Ga2)", "r²SCAN": 0.08, "LAK": 0.083, "HSE06": 0.08}, {"member": "cell 6, site 113, H 174 (Ga2)", "r²SCAN": 0.086, "LAK": 0.089, "HSE06": 0.089}, {"member": "cell 7, site 93, H 173 (Ga2)", "note": "Its form leaves a lasting rearrangement of the film.", "r²SCAN": 0.102, "LAK": 0.105, "HSE06": 0.105}, {"member": "cell 7, site 93, H 174 (Ga)", "note": "Its form leaves a lasting rearrangement of the film.", "r²SCAN": 0.058, "LAK": 0.061, "HSE06": 0.06}, {"member": "cell 8, site 132, H 173 (Ga2)", "r²SCAN": 0.071, "LAK": 0.074, "HSE06": 0.072}, {"member": "cell 8, site 132, H 174 (GaZn)", "r²SCAN": 0.046, "LAK": 0.048, "HSE06": 0.047}], "agreement": {"margin": 0.002, "all methods": {"on_each_member's_sign": {"agree": 16, "disagree": 0}, "on_each_pair's_order": {"agree": 109, "disagree": 0, "too_close_to_tell": 11}}, "LAK against r²SCAN": {"on_each_member's_sign": {"agree": 16, "disagree": 0}, "on_each_pair's_order": {"agree": 111, "disagree": 0, "too_close_to_tell": 9}, "mean_difference": 0.00294, "mean_absolute_difference_as_percent_of_the_mean_size": 3.9, "mean_absolute_difference_in_changes_between_members_as_percent_of_their_mean_size": 3.4}, "HSE06 against r²SCAN": {"on_each_member's_sign": {"agree": 16, "disagree": 0}, "on_each_pair's_order": {"agree": 110, "disagree": 0, "too_close_to_tell": 10}, "mean_difference": 0.002, "mean_absolute_difference_as_percent_of_the_mean_size": 2.7, "mean_absolute_difference_in_changes_between_members_as_percent_of_their_mean_size": 6.7}}}, {"quantity": "the size of ²H's C_Q at an H on metal at charge +2, in MHz", "methods_and_checks": ["Plane-wave PAW DFT in VASP 6.6.1, with the potentials In_d, Ga_d_GW, Zn, O and H, at 450 eV, in a periodic amorphous cell of about 72 metal atoms, made self-consistent at the one k-point (¼, ¼, ¼). Each run begins with a rough one in PBEsol, which in a charged cell gives a BRMIX warning, as it starts from neutral atoms. Every run is a single point at a structure that r²SCAN relaxed in our DFT code, in a cell that a learned potential had quenched. A defect's structure is a minimum from a search about one site. It needn't be the lowest there, nor its charge the stable one. The cell has one defect for about 100 O, and a uniform background cancels any charge. Its O are matched to the perfect film's by the least movement, which also names any vacant site, and a distance from the defect is from the nearest of that site and its H. r²SCAN and LAK are meta-GGAs, and HSE06 is a screened hybrid. A quadrupole coupling, as NMR sees it, is C_Q = eQV_zz/h, where V_zz is the largest principal value in size of the electric field gradient at the nucleus, with the atoms at rest and no spin. η is that tensor's asymmetry, from 0 to 1, and near 1 the sign of C_Q means little. Q is 2.85783 for ²H, −25.58 for ¹⁷O, 772 for ¹¹⁵In, 107 for ⁷¹Ga and 122 for ⁶⁷Zn, in mb (Pyykkö, Mol. Phys. 116, 1328, 2018), the last good to 8%. The cores are frozen, so their polarisation is left out. The atoms described are any H, any hydroxyl's O, the nearest metal to any H on metal and, where electrons are trapped, the nearby metal or pair of metals whose spheres gain most s electrons in r²SCAN. Beside an H, those must also match the metals that hold the electrons in our DFT code. If that leaves no O or no metal, the most changed one is added, which is that within 4 Å whose 1s level the defect moves most, up or down. In, Ga and Zn count as bonded to O within 2.65, 2.35 and 2.5 Å, and to H within 2.45, 2.2 and 2.25, and H to O within 1.3. Against PySCF's r²SCAN with all electrons in 11 small molecules, the gradients at In, Ga and Zn were on average 10 to 12% too small with the usual potentials, and 2 to 4% with semicore ones, which free the next s and p shells. With either they were about 4% too small at O, and 3% too large at H. In four cells of amorphous InGaZnO₄, semicore potentials raised In's by 10%, Ga's by 9% and Zn's by 4%. No value here is corrected for that. In five defects' cells with the usual potentials, a cutoff of 600 eV or four k-points moved an element's in r²SCAN by under 1% on average. No larger cell was tried, and no second code has repeated a film. Against seven measured couplings of Zn, Ga and O in crystalline oxides and hydroxides, r²SCAN's median miss was 20%, which misses our bar of 15%, LAK's 20% and HSE06's 18%. r²SCAN's were 20 to 26% too small at three Ga, 43% at the one Zn, and up to 17% too large at three O. With semicore potentials, which we tried afterwards, its median miss was 18%. We found none at In or H, or in a film."], "members": [{"member": "cell 1, site 151, H 173 (GaZn)", "r²SCAN": 0.068, "LAK": 0.071, "HSE06": 0.068}, {"member": "cell 2, site 108, H 173 (Ga2)", "r²SCAN": 0.103, "LAK": 0.108, "HSE06": 0.106}, {"member": "cell 3, site 162, H 173 (Ga2)", "r²SCAN": 0.07, "LAK": 0.073, "HSE06": 0.073}, {"member": "cell 4, site 169, H 173 (Ga)", "r²SCAN": 0.083, "LAK": 0.087, "HSE06": 0.084}, {"member": "cell 5, site 133, H 173 (Ga2)", "r²SCAN": 0.085, "LAK": 0.089, "HSE06": 0.087}, {"member": "cell 6, site 113, H 173 (Ga2)", "r²SCAN": 0.077, "LAK": 0.08, "HSE06": 0.08}, {"member": "cell 7, site 93, H 173 (Ga2)", "r²SCAN": 0.105, "LAK": 0.108, "HSE06": 0.108}, {"member": "cell 8, site 132, H 173 (Ga2)", "r²SCAN": 0.083, "LAK": 0.087, "HSE06": 0.085}], "agreement": {"margin": 0.002, "all methods": {"on_each_member's_sign": {"agree": 8, "disagree": 0}, "on_each_pair's_order": {"agree": 23, "disagree": 0, "too_close_to_tell": 5}}, "LAK against r²SCAN": {"on_each_member's_sign": {"agree": 8, "disagree": 0}, "on_each_pair's_order": {"agree": 23, "disagree": 0, "too_close_to_tell": 5}, "mean_difference": 0.00362, "mean_absolute_difference_as_percent_of_the_mean_size": 4.3, "mean_absolute_difference_in_changes_between_members_as_percent_of_their_mean_size": 5.1}, "HSE06 against r²SCAN": {"on_each_member's_sign": {"agree": 8, "disagree": 0}, "on_each_pair's_order": {"agree": 23, "disagree": 0, "too_close_to_tell": 5}, "mean_difference": 0.00212, "mean_absolute_difference_as_percent_of_the_mean_size": 2.5, "mean_absolute_difference_in_changes_between_members_as_percent_of_their_mean_size": 7.8}}}, {"quantity": "the size of ²H's C_Q at a hydroxyl's H at charge +2, in MHz", "methods_and_checks": ["Plane-wave PAW DFT in VASP 6.6.1, with the potentials In_d, Ga_d_GW, Zn, O and H, at 450 eV, in a periodic amorphous cell of about 72 metal atoms, made self-consistent at the one k-point (¼, ¼, ¼). Each run begins with a rough one in PBEsol, which in a charged cell gives a BRMIX warning, as it starts from neutral atoms. Every run is a single point at a structure that r²SCAN relaxed in our DFT code, in a cell that a learned potential had quenched. A defect's structure is a minimum from a search about one site. It needn't be the lowest there, nor its charge the stable one. The cell has one defect for about 100 O, and a uniform background cancels any charge. Its O are matched to the perfect film's by the least movement, which also names any vacant site, and a distance from the defect is from the nearest of that site and its H. r²SCAN and LAK are meta-GGAs, and HSE06 is a screened hybrid. A quadrupole coupling, as NMR sees it, is C_Q = eQV_zz/h, where V_zz is the largest principal value in size of the electric field gradient at the nucleus, with the atoms at rest and no spin. η is that tensor's asymmetry, from 0 to 1, and near 1 the sign of C_Q means little. Q is 2.85783 for ²H, −25.58 for ¹⁷O, 772 for ¹¹⁵In, 107 for ⁷¹Ga and 122 for ⁶⁷Zn, in mb (Pyykkö, Mol. Phys. 116, 1328, 2018), the last good to 8%. The cores are frozen, so their polarisation is left out. The atoms described are any H, any hydroxyl's O, the nearest metal to any H on metal and, where electrons are trapped, the nearby metal or pair of metals whose spheres gain most s electrons in r²SCAN. Beside an H, those must also match the metals that hold the electrons in our DFT code. If that leaves no O or no metal, the most changed one is added, which is that within 4 Å whose 1s level the defect moves most, up or down. In, Ga and Zn count as bonded to O within 2.65, 2.35 and 2.5 Å, and to H within 2.45, 2.2 and 2.25, and H to O within 1.3. Against PySCF's r²SCAN with all electrons in 11 small molecules, the gradients at In, Ga and Zn were on average 10 to 12% too small with the usual potentials, and 2 to 4% with semicore ones, which free the next s and p shells. With either they were about 4% too small at O, and 3% too large at H. In four cells of amorphous InGaZnO₄, semicore potentials raised In's by 10%, Ga's by 9% and Zn's by 4%. No value here is corrected for that. In five defects' cells with the usual potentials, a cutoff of 600 eV or four k-points moved an element's in r²SCAN by under 1% on average. No larger cell was tried, and no second code has repeated a film. Against seven measured couplings of Zn, Ga and O in crystalline oxides and hydroxides, r²SCAN's median miss was 20%, which misses our bar of 15%, LAK's 20% and HSE06's 18%. r²SCAN's were 20 to 26% too small at three Ga, 43% at the one Zn, and up to 17% too large at three O. With semicore potentials, which we tried afterwards, its median miss was 18%. We found none at In or H, or in a film."], "members": [{"member": "cell 1, site 151, H 174 (Ga2)", "r²SCAN": 0.203, "LAK": 0.201, "HSE06": 0.203}, {"member": "cell 2, site 108, H 174 (Ga2)", "r²SCAN": 0.268, "LAK": 0.267, "HSE06": 0.269}, {"member": "cell 3, site 162, H 174 (Ga2)", "r²SCAN": 0.22, "LAK": 0.219, "HSE06": 0.22}, {"member": "cell 4, site 169, H 174 (Ga2)", "r²SCAN": 0.193, "LAK": 0.191, "HSE06": 0.194}, {"member": "cell 5, site 133, H 174 (Ga2)", "r²SCAN": 0.273, "LAK": 0.273, "HSE06": 0.274}, {"member": "cell 6, site 113, H 174 (GaZn2)", "r²SCAN": 0.176, "LAK": 0.173, "HSE06": 0.176}, {"member": "cell 7, site 93, H 174 (Ga2)", "r²SCAN": 0.075, "LAK": 0.07, "HSE06": 0.072}, {"member": "cell 8, site 132, H 174 (Ga2)", "r²SCAN": 0.275, "LAK": 0.275, "HSE06": 0.275}], "agreement": {"margin": 0.002, "all methods": {"on_each_member's_sign": {"agree": 8, "disagree": 0}, "on_each_pair's_order": {"agree": 27, "disagree": 0, "too_close_to_tell": 1}}, "LAK against r²SCAN": {"on_each_member's_sign": {"agree": 8, "disagree": 0}, "on_each_pair's_order": {"agree": 27, "disagree": 0, "too_close_to_tell": 1}, "mean_difference": -0.00175, "mean_absolute_difference_as_percent_of_the_mean_size": 0.8, "mean_absolute_difference_in_changes_between_members_as_percent_of_their_mean_size": 2.5}, "HSE06 against r²SCAN": {"on_each_member's_sign": {"agree": 8, "disagree": 0}, "on_each_pair's_order": {"agree": 27, "disagree": 0, "too_close_to_tell": 1}, "mean_difference": 0.0, "mean_absolute_difference_as_percent_of_the_mean_size": 0.4, "mean_absolute_difference_in_changes_between_members_as_percent_of_their_mean_size": 1.7}}}, {"quantity": "the size of ¹⁷O's C_Q at the most changed O within 4 Å at charge 0, in MHz", "methods_and_checks": ["Plane-wave PAW DFT in VASP 6.6.1, with the potentials In_d, Ga_d_GW, Zn, O and H, at 450 eV, in a periodic amorphous cell of about 72 metal atoms, made self-consistent at the one k-point (¼, ¼, ¼). Each run begins with a rough one in PBEsol, which in a charged cell gives a BRMIX warning, as it starts from neutral atoms. Every run is a single point at a structure that r²SCAN relaxed in our DFT code, in a cell that a learned potential had quenched. A defect's structure is a minimum from a search about one site. It needn't be the lowest there, nor its charge the stable one. The cell has one defect for about 100 O, and a uniform background cancels any charge. Its O are matched to the perfect film's by the least movement, which also names any vacant site, and a distance from the defect is from the nearest of that site and its H. r²SCAN and LAK are meta-GGAs, and HSE06 is a screened hybrid. A quadrupole coupling, as NMR sees it, is C_Q = eQV_zz/h, where V_zz is the largest principal value in size of the electric field gradient at the nucleus, with the atoms at rest and no spin. η is that tensor's asymmetry, from 0 to 1, and near 1 the sign of C_Q means little. Q is 2.85783 for ²H, −25.58 for ¹⁷O, 772 for ¹¹⁵In, 107 for ⁷¹Ga and 122 for ⁶⁷Zn, in mb (Pyykkö, Mol. Phys. 116, 1328, 2018), the last good to 8%. The cores are frozen, so their polarisation is left out. The atoms described are any H, any hydroxyl's O, the nearest metal to any H on metal and, where electrons are trapped, the nearby metal or pair of metals whose spheres gain most s electrons in r²SCAN. Beside an H, those must also match the metals that hold the electrons in our DFT code. If that leaves no O or no metal, the most changed one is added, which is that within 4 Å whose 1s level the defect moves most, up or down. In, Ga and Zn count as bonded to O within 2.65, 2.35 and 2.5 Å, and to H within 2.45, 2.2 and 2.25, and H to O within 1.3. Against PySCF's r²SCAN with all electrons in 11 small molecules, the gradients at In, Ga and Zn were on average 10 to 12% too small with the usual potentials, and 2 to 4% with semicore ones, which free the next s and p shells. With either they were about 4% too small at O, and 3% too large at H. In four cells of amorphous InGaZnO₄, semicore potentials raised In's by 10%, Ga's by 9% and Zn's by 4%. No value here is corrected for that. In five defects' cells with the usual potentials, a cutoff of 600 eV or four k-points moved an element's in r²SCAN by under 1% on average. No larger cell was tried, and no second code has repeated a film. Against seven measured couplings of Zn, Ga and O in crystalline oxides and hydroxides, r²SCAN's median miss was 20%, which misses our bar of 15%, LAK's 20% and HSE06's 18%. r²SCAN's were 20 to 26% too small at three Ga, 43% at the one Zn, and up to 17% too large at three O. With semicore potentials, which we tried afterwards, its median miss was 18%. We found none at In or H, or in a film."], "members": [{"member": "cell 1, site 151, O 154 (Ga2Zn)", "r²SCAN": 5.2, "LAK": 4.87, "HSE06": 5.36}, {"member": "cell 2, site 108, O 137 (Ga2Zn)", "r²SCAN": 5.92, "LAK": 5.52, "HSE06": 6.1}, {"member": "cell 3, site 162, O 159 (Ga4)", "r²SCAN": 3.99, "LAK": 3.83, "HSE06": 4.11}, {"member": "cell 4, site 169, O 120 (Ga3)", "r²SCAN": 5.76, "LAK": 5.42, "HSE06": 5.92}, {"member": "cell 5, site 133, O 96 (Ga3)", "r²SCAN": 5.27, "LAK": 5.02, "HSE06": 5.41}, {"member": "cell 6, site 113, O 127 (Ga3)", "r²SCAN": 5.01, "LAK": 4.69, "HSE06": 5.23}, {"member": "cell 7, site 93, O 129 (Ga3)", "note": "Its form leaves a lasting rearrangement of the film.", "r²SCAN": 7.15, "LAK": 6.76, "HSE06": 7.35}, {"member": "cell 8, site 132, O 104 (Ga3)", "r²SCAN": 5.68, "LAK": 5.26, "HSE06": 5.89}], "agreement": {"margin": 0.02, "all methods": {"on_each_member's_sign": {"agree": 8, "disagree": 0}, "on_each_pair's_order": {"agree": 28, "disagree": 0}}, "LAK against r²SCAN": {"on_each_member's_sign": {"agree": 8, "disagree": 0}, "on_each_pair's_order": {"agree": 28, "disagree": 0}, "mean_difference": -0.326, "mean_absolute_difference_as_percent_of_the_mean_size": 5.9, "mean_absolute_difference_in_changes_between_members_as_percent_of_their_mean_size": 9.7}, "HSE06 against r²SCAN": {"on_each_member's_sign": {"agree": 8, "disagree": 0}, "on_each_pair's_order": {"agree": 28, "disagree": 0}, "mean_difference": 0.174, "mean_absolute_difference_as_percent_of_the_mean_size": 3.2, "mean_absolute_difference_in_changes_between_members_as_percent_of_their_mean_size": 4.1}}}, {"quantity": "the size of ¹⁷O's C_Q at a hydroxyl's O at charge +2, in MHz", "methods_and_checks": ["Plane-wave PAW DFT in VASP 6.6.1, with the potentials In_d, Ga_d_GW, Zn, O and H, at 450 eV, in a periodic amorphous cell of about 72 metal atoms, made self-consistent at the one k-point (¼, ¼, ¼). Each run begins with a rough one in PBEsol, which in a charged cell gives a BRMIX warning, as it starts from neutral atoms. Every run is a single point at a structure that r²SCAN relaxed in our DFT code, in a cell that a learned potential had quenched. A defect's structure is a minimum from a search about one site. It needn't be the lowest there, nor its charge the stable one. The cell has one defect for about 100 O, and a uniform background cancels any charge. Its O are matched to the perfect film's by the least movement, which also names any vacant site, and a distance from the defect is from the nearest of that site and its H. r²SCAN and LAK are meta-GGAs, and HSE06 is a screened hybrid. A quadrupole coupling, as NMR sees it, is C_Q = eQV_zz/h, where V_zz is the largest principal value in size of the electric field gradient at the nucleus, with the atoms at rest and no spin. η is that tensor's asymmetry, from 0 to 1, and near 1 the sign of C_Q means little. Q is 2.85783 for ²H, −25.58 for ¹⁷O, 772 for ¹¹⁵In, 107 for ⁷¹Ga and 122 for ⁶⁷Zn, in mb (Pyykkö, Mol. Phys. 116, 1328, 2018), the last good to 8%. The cores are frozen, so their polarisation is left out. The atoms described are any H, any hydroxyl's O, the nearest metal to any H on metal and, where electrons are trapped, the nearby metal or pair of metals whose spheres gain most s electrons in r²SCAN. Beside an H, those must also match the metals that hold the electrons in our DFT code. If that leaves no O or no metal, the most changed one is added, which is that within 4 Å whose 1s level the defect moves most, up or down. In, Ga and Zn count as bonded to O within 2.65, 2.35 and 2.5 Å, and to H within 2.45, 2.2 and 2.25, and H to O within 1.3. Against PySCF's r²SCAN with all electrons in 11 small molecules, the gradients at In, Ga and Zn were on average 10 to 12% too small with the usual potentials, and 2 to 4% with semicore ones, which free the next s and p shells. With either they were about 4% too small at O, and 3% too large at H. In four cells of amorphous InGaZnO₄, semicore potentials raised In's by 10%, Ga's by 9% and Zn's by 4%. No value here is corrected for that. In five defects' cells with the usual potentials, a cutoff of 600 eV or four k-points moved an element's in r²SCAN by under 1% on average. No larger cell was tried, and no second code has repeated a film. Against seven measured couplings of Zn, Ga and O in crystalline oxides and hydroxides, r²SCAN's median miss was 20%, which misses our bar of 15%, LAK's 20% and HSE06's 18%. r²SCAN's were 20 to 26% too small at three Ga, 43% at the one Zn, and up to 17% too large at three O. With semicore potentials, which we tried afterwards, its median miss was 18%. We found none at In or H, or in a film."], "members": [{"member": "cell 1, site 151, O 167 (Ga2)", "r²SCAN": 6.29, "LAK": 6.09, "HSE06": 6.42}, {"member": "cell 2, site 108, O 127 (Ga2)", "r²SCAN": 6.47, "LAK": 6.66, "HSE06": 6.52}, {"member": "cell 3, site 162, O 148 (Ga2)", "r²SCAN": 6.96, "LAK": 6.7, "HSE06": 7.12}, {"member": "cell 4, site 169, O 98 (Ga2)", "r²SCAN": 5.28, "LAK": 5.13, "HSE06": 5.42}, {"member": "cell 5, site 133, O 86 (Ga2)", "r²SCAN": 7.1, "LAK": 6.9, "HSE06": 7.26}, {"member": "cell 6, site 113, O 167 (GaZn2)", "r²SCAN": 3.37, "LAK": 3.67, "HSE06": 3.41}, {"member": "cell 7, site 93, O 73 (Ga2)", "r²SCAN": 5.95, "LAK": 5.72, "HSE06": 6.07}, {"member": "cell 8, site 132, O 130 (Ga2)", "r²SCAN": 8.14, "LAK": 7.86, "HSE06": 8.3}], "agreement": {"margin": 0.02, "all methods": {"on_each_member's_sign": {"agree": 8, "disagree": 0}, "on_each_pair's_order": {"agree": 28, "disagree": 0}}, "LAK against r²SCAN": {"on_each_member's_sign": {"agree": 8, "disagree": 0}, "on_each_pair's_order": {"agree": 28, "disagree": 0}, "mean_difference": -0.104, "mean_absolute_difference_as_percent_of_the_mean_size": 3.7, "mean_absolute_difference_in_changes_between_members_as_percent_of_their_mean_size": 14.3}, "HSE06 against r²SCAN": {"on_each_member's_sign": {"agree": 8, "disagree": 0}, "on_each_pair's_order": {"agree": 28, "disagree": 0}, "mean_difference": 0.12, "mean_absolute_difference_as_percent_of_the_mean_size": 1.9, "mean_absolute_difference_in_changes_between_members_as_percent_of_their_mean_size": 3.3}}}]}